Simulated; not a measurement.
{"formula": "SnRuTe", "space_group": "P2_1/c", "property": "relaxed structure and formation energy", "method": {"name": "r²SCAN", "program": "dft", "known_error": "On compounds other than oxides and halides in our tests, it missed measured formation enthalpies by 0.06 eV per atom and volumes by 1.6% on average. Its competing phases and elements may have used any of our builds. Put on one zero, their energies agreed within 0.13 meV per atom in nine of ten, but about one magnetic run in fifty ended in another state."}, "notes": ["A learned potential took the relaxation's first steps, and DFT finished it. No distortion of lower symmetry was looked for, except any that an order of spins or orbitals brings, so the crystal may be unstable against one.", "The values with spin–orbit coupling rest on a further run, with no atom moved. All the others leave it out.", "The hull is built from a list of measured and predicted phases of these elements, in the same method. Most of those were relaxed by a learned potential and then loosely by DFT, which in a few left the potential's cell as it was.", "In our tests the cohesive energies of 22 transition metals missed by 0.4 eV per atom on average, and a compound carries its elements' errors in proportion.", "Our list of phases has no other structure of this formula, so none was compared."], "caution": "Some of these results are doubtful; see the notes after them.", "structure": {"cell": {"a": 6.459, "b": 6.762, "c": 6.815, "beta": 118.01}, "sites": [["Sn", "4e", 0.1508, 0.162, 0.2991], ["Ru", "4e", 0.262, 0.5064, 0.5023], ["Te", "4e", 0.3403, 0.6281, 0.1752]], "relaxed_in": "r²SCAN", "before_relaxation": {"source": "a calculated one from the Alexandria database", "space_group": "P2_1/c", "cell": {"a": 6.476, "b": 6.793, "c": 6.855, "beta": 117.86}, "sites": [["Sn", "4e", 0.1503, 0.1644, 0.2989], ["Ru", "4e", 0.2629, 0.508, 0.5038], ["Te", "4e", 0.3395, 0.6281, 0.1744]]}}, "values": {"formation_energy_eV_per_atom": -0.258, "energy_above_hull_meV_per_atom": 21, "cohesive_energy_eV_per_atom": 4.2, "band_gap_eV": 0.27, "gap_is_direct": false, "least_direct_gap_eV": 0.36, "density_g_per_cm3": 8.78, "volume_Å3_per_atom": 21.9, "magnetic_order": "none", "formation_energy_with_spin_orbit_eV_per_atom": -0.251, "band_gap_with_spin_orbit_eV": 0.29, "least_direct_gap_with_spin_orbit_eV": 0.37, "dimensions_of_bonding": 3, "is_polar": false, "nearest_neighbours_Å": {"Sn–Ru": 2.63, "Ru–Te": 2.64}, "neighbours": {"Sn": "3 Ru (1 at 2.63 and 2 at 2.70 Å) and 3 Te (1 at 2.99, 1 at 3.22 and 1 at 3.27 Å) [2 more Te at 3.59 to 3.62 Å]", "Ru": "3 Sn (1 at 2.63 and 2 at 2.70 Å), 3 Te (2 at 2.64 and 1 at 2.68 Å) and 1 Ru at 3.09 Å", "Te": "3 Ru (2 at 2.64 and 1 at 2.68 Å) and 3 Sn (1 at 2.99, 1 at 3.22 and 1 at 3.27 Å)"}, "shortest_distances_of_other_pairs_Å": {"Sn–Sn": 3.61}, "lowest_mixture_of_other_formulas": [{"formula": "RuTe2", "space_group": "Pnnm", "share_of_atoms": 0.5, "formation_energy_eV_per_atom": -0.398, "structure_is_from": "the Materials Project"}, {"formula": "Ru3Sn7", "space_group": "Im-3m", "share_of_atoms": 0.333, "formation_energy_eV_per_atom": -0.166, "structure_is_from": "the Materials Project"}, {"formula": "Ru2Sn3", "space_group": "P-4c2", "share_of_atoms": 0.167, "formation_energy_eV_per_atom": -0.151, "structure_is_from": "the Materials Project"}], "energy_above_that_mixture_meV_per_atom": 21}, "notes_on_the_results": {"notes": ["With a gap as narrow as this crystal's, r²SCAN can put the wrong valley lowest, as it does in Ge.", "Through its 3 Te, Sn shares edges with 2 Sn, and corners with 2 Sn (Sn–Te–Sn 170°) and 9 Ru. Through its 3 Te, Ru shares an edge with 1 Ru, and corners with 9 Sn and 4 Ru (Ru–Te–Ru 126°).", "The formation energy is relative to grey Sn, hcp Ru and trigonal Te.", "No moments survive from a start with parallel spins.", "The band gap is indirect, from the zone-boundary point k = (0, 0.5, 0) to a point near k = (0.56, 0, −0.29). The least direct gap lies at a point near k = (0.59, 0, −0.23). Here k is in the reciprocal axes of the conventional cell.", "Spin–orbit coupling changes the gap by at most a third, and on average narrows the direct gaps by under a third of the least one, so the bands are taken not to be inverted by it.", "In r²SCAN, a gap as narrow as this crystal's is often half the real one, or less."]}, "run_times": {"relaxation_and_ground_state": ["The learned potential PET-MAD, first guess at the structure, which DFT may not use (12 atoms): 13 s on 4 vCPUs (Intel Xeon).", "r²SCAN single point, 3 runs (12 atoms): from 11 s (48 k-points) to 22 s (144 k-points) on 4 vCPUs (AMD EPYC), summing to 52 s.", "r²SCAN single point (12 atoms, 192 k-points): 7 s on 16 vCPUs (AMD EPYC).", "r²SCAN relaxation (12 atoms, 72 k-points, 7 steps): 15 s on 16 vCPUs (AMD EPYC).", "r²SCAN single point with band energies, 2 runs (12 atoms, 96 k-points): 9 s (bands at 52 k-points) and 27 s (bands at 182 k-points) on 16 vCPUs (AMD EPYC).", "r²SCAN single point with band energies (12 atoms, 96 k-points, bands at 27 k-points): 21 s on 4 vCPUs (AMD EPYC).", "r²SCAN+SOC single point with band energies, 2 runs (12 atoms, 48 k-points): 19 s (bands at 15 k-points) and 33 s (with a search for the band edges over many further k-points) on 16 vCPUs (AMD EPYC).", "Together these used 35 vCPU-minutes."]}}